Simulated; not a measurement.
{"formula": "Tl2HgSnSe4", "space_group": "I-42m", "property": "Seebeck coefficient against doping and temperature", "of": {"carriers": "holes"}, "method": {"name": "Boltzmann equation at a constant relaxation time, on HSE06's bands with spin–orbit coupling, as our own script fitted them to its levels and r²SCAN's", "program": "The DFT code and BoltzTraP2 26.3.1", "known_error": "In our tests on 16 doped crystals with gaps under 1 eV in r²SCAN, it missed 66 measured coefficients by 20 μV/K in the median, and nine in ten by under 70."}, "notes": ["BoltzTraP2 interpolated the bands from 121 k-points that symmetry leaves distinct, and misses further points near the edges by about 1 meV.", "Each mass is that of one parabolic band with as many holes and the same conductivity or Seebeck coefficient. Those are of the holes alone, and count the undoped crystal's own among them.", "The values without an axis are for grains of all orientations side by side.", "While one sign of carrier conducts, the coefficient depends on how the relaxation time changes with energy, and not on its length. The second set of values has scattering in proportion to the density of states, which in doped crystals missed measurements by more, nearly always falling short, and sometimes had the wrong sign.", "The highest power factor is sought among the dopings of 10¹⁷ to 10²¹ per cm³ that give the coefficient the carriers' own sign, and leave the Fermi level within 0.5 eV of the gap.", "Doping only moves the Fermi level in the static crystal's bands, which is crude at 10²¹ per cm³. Phonon drag and polarons are left out, and whether the crystal can be so doped or so heated isn't calculated.", "The remaining notes are on the crystal's structure and ground state.", "Without spin–orbit coupling, a narrow gap in r²SCAN+rVV10 of a compound of Sb, Te, Hg or Tl can be too wide as well as too narrow."], "caution": "Some of these results are doubtful; see the notes after them.", "structure": {"cell": {"a": 8.029, "c": 6.931}, "sites": [["Tl", "4c", 0, 0.5, 0], ["Hg", "2a", 0, 0, 0], ["Sn", "2b", 0, 0, 0.5], ["Se", "8i", 0.1749, 0.1749, 0.2681]], "relaxed_in": "r²SCAN+rVV10", "starting_structure": "a calculated one from the Materials Project"}, "values": {"net_doping_per_cm3": [1e+18, 1e+19, 1e+20, 1e+21], "seebeck_coefficient_microvolt_per_K": {"300 K": [410, 219, 71, null], "600 K": [499, 303, 127, null], "900 K": [507, 354, 169, 49]}, "seebeck_coefficient_with_scattering_by_density_of_states_microvolt_per_K": {"300 K": [361, 175, 43, null], "600 K": [448, 254, 84, null], "900 K": [470, 300, 117, -17]}, "seebeck_coefficient_by_axis_microvolt_per_K": {"a": {"300 K": [409, 217, 69, null], "600 K": [496, 300, 124, null], "900 K": [514, 349, 164, 33]}, "c": {"300 K": [422, 230, 82, null], "600 K": [519, 323, 148, null], "900 K": [468, 383, 200, 91]}}, "conductivity_over_relaxation_time_1e18_per_ohm_m_s": {"300 K": [0.061, 0.6, 5.5, null], "600 K": [0.057, 0.56, 5.2, null], "900 K": [0.055, 0.52, 4.8, 28]}, "conductivity_over_relaxation_time_by_axis_1e18_per_ohm_m_s": {"a": {"300 K": [0.081, 0.8, 7.1, null], "600 K": [0.074, 0.73, 6.7, null], "900 K": [0.07, 0.66, 6.1, 31]}, "c": {"300 K": [0.021, 0.21, 2.2, null], "600 K": [0.022, 0.22, 2.3, null], "900 K": [0.025, 0.23, 2.3, 23]}}, "undoped_seebeck_coefficient_microvolt_per_K": {"600 K": 21, "900 K": -56}, "undoped_seebeck_coefficient_with_scattering_by_density_of_states_microvolt_per_K": {"600 K": 142, "900 K": 106}, "undoped_seebeck_coefficient_by_axis_microvolt_per_K": {"a": {"600 K": 162, "900 K": 66}, "c": {"600 K": -450, "900 K": -390}}, "undoped_conductivity_over_relaxation_time_1e18_per_ohm_m_s": {"600 K": 0.00049, "900 K": 0.018}, "undoped_conductivity_over_relaxation_time_by_axis_1e18_per_ohm_m_s": {"a": {"600 K": 0.00057, "900 K": 0.02}, "c": {"600 K": 0.00034, "900 K": 0.015}}, "undoped_carriers_of_each_sign_per_cm3": {"600 K": 4500000000000000.0, "900 K": 1.7e+17}, "fermi_level_below_the_valence_band_top_eV": {"300 K": [-0.06, 0.01, 0.14, null], "600 K": [-0.17, -0.05, 0.12, null], "900 K": [-0.31, -0.13, 0.09, 0.49]}, "conductivity_mass_in_electron_masses": {"300 K": [0.46, 0.47, 0.51, null], "600 K": [0.5, 0.5, 0.54, null], "900 K": [0.54, 0.55, 0.58, 1.0]}, "seebeck_mass_in_electron_masses": {"300 K": [0.52, 0.52, 0.52, null], "600 K": [0.52, 0.52, 0.52, null], "900 K": [0.52, 0.52, 0.53, 0.55]}, "highest_power_factor_over_relaxation_time_1e10_W_per_m_K2_s": {"300 K": 3.4, "600 K": 8.5, "900 K": 14}, "doping_at_that_power_factor_per_cm3": {"300 K": 3e+19, "600 K": 8e+19, "900 K": 1e+20}, "seebeck_coefficient_at_that_power_factor_microvolt_per_K": {"300 K": 137, "600 K": 145, "900 K": 153}, "gap_of_these_bands_eV": 0.91}, "ground_state": {"method": "r²SCAN+rVV10", "program": "dft", "energy_above_hull_meV_per_atom": 0, "magnetic_order": "none"}, "notes_on_the_results": {"notes": ["The bands are r²SCAN's, corrected by a fit to HSE06's own levels at 36 k-points. Near the edges the fit misses a point that is left out of it by about 2 meV, on average.", "The bands have a gap of 0.91 eV, against a gap of 0.75 eV in r²SCAN with spin–orbit coupling.", "Within 0.3 eV of their top, the valence bands have maxima at the zone-boundary point k = (1, 0, 0) (one valley). Here k is in the reciprocal axes of the conventional cell. Valleys with a barrier of under 15 meV between them count as one.", "The undoped crystal's own electrons and holes change the coefficient by 10 μV/K or more up to 10¹⁸ per cm³ at 900 K, and the second set's often at heavier doping and lower temperature too. Those values hang on the gap, and on giving electrons and holes the same relaxation time.", "The undoped values hang on the gap, and the coefficient above all on the assumption that electrons and holes have the same relaxation time. At 900 K the two sets disagree even in its sign, so the bands alone don't settle it. At 600 K they hold only for a perfect crystal, since a real one's defects can outnumber so few carriers. At 300 K the gap is too wide for the sums to give them.", "A null Seebeck coefficient at one doping is where the Fermi level would lie over 0.5 eV beyond the gap, which wasn't calculated."]}, "run_times": {"this_property": ["r²SCAN single point, 2 runs (8 atoms): 9 s (45 k-points) and 14 s (192 k-points) on 4 vCPUs (AMD EPYC).", "r²SCAN single point with band energies, 2 runs (8 atoms, 5×5×5 k-mesh): 12 s (bands at 9 k-points) and 20 s (bands at 60 k-points) on 4 vCPUs (AMD EPYC).", "r²SCAN+SOC single point with band energies, 4 runs (8 atoms, 5×5×5 k-mesh): from 15 s (bands at 6 k-points) to 37 s (bands at 89 k-points) on 16 vCPUs (AMD EPYC), summing to 1.8 min.", "Gaussian-process model of a hybrid's correction to the bands, 3 runs: 1 s each on 4 vCPUs (AMD EPYC), summing to 3 s.", "HSE06+SOC single point with band energies, 2 runs (8 atoms, 3×3×3 k-mesh, light settings): 2.3 min (bands at 12 k-points) and 3.2 min (bands at 18 k-points) on 16 vCPUs (AMD EPYC).", "BoltzTraP2, band interpolation and Boltzmann transport (8 atoms, 10 bands, 121 irreducible k-points): 3 s on 4 vCPUs (AMD EPYC).", "BoltzTraP2, band interpolation and search for valleys (8 atoms, 10 bands, 121 irreducible k-points): 2 s on 4 vCPUs (AMD EPYC).", "Together these used 2.0 vCPU-hours."]}}